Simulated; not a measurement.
{"formula": "Au6InSb", "space_group": "P4/mmm", "property": "electric field gradients and quadrupole couplings", "method": {"name": "r²SCAN", "program": "dft", "known_error": "These runs use's own PAW data, which differ from the ground state's."}, "notes": ["The gradients are for atoms at rest. Vzz is the tensor's principal value of largest size. A coupling is the size of eQVzz/h, for the isotope's tabulated quadrupole moment Q (Stone, IAEA, INDC(NDS)-0833, 2021). A site's number counts its element's sites in the structure's order.", "Spin–orbit coupling is left out, which can move the gradients at and beside Au, In and Sb. In our tests it moved some heavy elements' by next to nothing, and Bi's in Bi₂Se₃ by over half."], "caution": "Some of these results are doubtful; see the notes after them.", "values": {"sites": {"Au1": {"Vzz_1e21_V_per_m2": -11.2, "asymmetry": 0.0, "Vzz_axis": "along c", "isotope": "197Au", "quadrupole_coupling_size_MHz": 149, "highest_NQR_line_MHz": 74.3}, "Au2": {"Vzz_1e21_V_per_m2": -2.19, "asymmetry": 0.0, "Vzz_axis": "along c", "isotope": "197Au", "quadrupole_coupling_size_MHz": 28.9, "highest_NQR_line_MHz": 14.5}, "Au3": {"Vzz_1e21_V_per_m2": -6.88, "asymmetry": 0.2, "Vzz_axis": "at right angles to c", "isotope": "197Au", "quadrupole_coupling_size_MHz": 91.0, "highest_NQR_line_MHz": 45.8}, "In": {"Vzz_1e21_V_per_m2": -1.38, "asymmetry": 0.0, "isotope": "115In", "quadrupole_coupling_size_MHz": 25.7, "highest_NQR_line_MHz": 4.29}, "Sb": {"Vzz_1e21_V_per_m2": 4.45, "asymmetry": 0.0, "isotope": "121Sb", "quadrupole_coupling_size_MHz": 58.5, "highest_NQR_line_MHz": 17.5}}}, "structure": {"cell": {"a": 4.175, "c": 8.712}, "sites": [["Au", "1a", 0, 0, 0], ["Au", "1b", 0, 0, 0.5], ["Au", "4i", 0, 0.5, 0.24], ["In", "1c", 0.5, 0.5, 0], ["Sb", "1d", 0.5, 0.5, 0.5]], "relaxed_in": "r²SCAN", "starting_structure": "a calculated one from the Alexandria database"}, "ground_state": {"method": "r²SCAN", "program": "dft", "energy_above_hull_meV_per_atom": 86, "magnetic_order": "none"}, "notes_on_the_results": {"notes": ["By Löwdin's projections in the DFT code, Au1's d orbitals hold 9.73 electrons, and dxy + dx²−y² − (dxz + dyz)/2 − dz² is −0.04, with z along the axis of Vzz; Au2's d orbitals hold 9.74 electrons, and dxy + dx²−y² − (dxz + dyz)/2 − dz² is −0.05, with z along the axis of Vzz; Au3's d orbitals hold 9.74 electrons, and dxy + dx²−y² − (dxz + dyz)/2 − dz² is −0.03, with z along the axis of Vzz. These counts move charge from anions to cations, so they compare only between sites with like neighbours, and to about 0.03 electron. A positive imbalance makes Vzz more positive, but uneven p orbitals, which aren't counted, often outweigh it.", "The gradient at Au1, Au2 and Au3 is less sure than the known error says. Those of linear gold(I) were 11 to 38% too small, and those of square-planar gold(III) up to 1.9 mm/s off, most of all where the measured one is near zero.", "At In and Sb, a coarser mesh of k-points may change the gradient by up to a quarter, or by 0.04 × 10²¹ V/m² where it is small.", "The remaining notes are on the crystal's structure and ground state.", "Another structure of this formula, one from Alexandria in space group I4/mmm, lies 27 meV per atom below the crystal."]}, "run_times": {"this_property": ["r²SCAN single point with electric field gradients (8 atoms, 2,700 k-points): 2.0 min on 4 vCPUs (Intel Xeon).", "r²SCAN single point with electric field gradients on a coarser k-mesh as a check (8 atoms, 1,210 k-points): 29 s on 4 vCPUs (Intel Xeon).", "r²SCAN single point (8 atoms, 576 k-points): 25 s on 4 vCPUs (Intel Xeon).", "Together these used 12 vCPU-minutes."]}}